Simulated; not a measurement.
{"formula": "BiVO4", "space_group": "I4_1/a", "property": "quasiparticle band gap", "method": {"name": "G₀W₀ from r²SCAN with the DFT code's correction for the incomplete basis, without phonons or spin–orbit coupling, but for the values that name the coupling", "program": "The DFT code, with the basis correction from", "known_error": "In our tests on 28 compounds of Ti, V or Cr, G₀W₀ from r²SCAN with the basis correction and the self-energy's diagonal alone missed 9 measured band gaps by 0.3 eV on average (by 6% in the median) and by 0.9 at worst, and was too wide in 7 and too narrow in 2. It lay from 0.27 eV below to 2.61 eV above the 19 measured optical gaps, which excitons can lower, and differed from them by 32% in the median. Spin–orbit coupling was included in 24 of those tests."}, "notes": ["For the gap with spin–orbit coupling, each band edge is moved as the coupling moves it in r²SCAN.", "Coordinates of k are in the reciprocal axes of the conventional cell."], "caution": "Some of these results are doubtful; see the notes after them.", "values": {"band_gap_eV": 3.3, "gap_type": "indirect, but nearly direct", "valence_top_at": "near k = (0.35, 0.32, 0)", "conduction_bottom_at": "near k = (0.5, 0.09, 0)", "least_direct_gap_eV": 3.37, "least_direct_gap_at": "near k = (0.46, 0.11, 0)", "numerical_error_eV": 0.25, "quasiparticle_weight_at_valence_top": 0.75, "quasiparticle_weight_at_conduction_bottom": 0.73, "gap_between_the_same_states_in_r²SCAN_eV": 2.42, "gap_between_the_same_states_with_bare_exchange_eV": 12.4, "band_gap_with_spin_orbit_eV": 3.16, "least_direct_gap_with_spin_orbit_eV": 3.23}, "structure": {"origin_choice": 2, "cell": {"a": 5.121, "c": 11.621}, "sites": [["Bi", "4a", 0, 0.25, 0.125], ["V", "4b", 0, 0.25, 0.625], ["O", "16f", 0.1391, 0.0011, 0.7037]], "relaxed_in": "r²SCAN", "starting_structure": "a calculated one from the Materials Project"}, "ground_state": {"method": "r²SCAN", "program": "dft", "energy_above_hull_meV_per_atom": 0, "band_gap_eV": 2.42, "band_gap_with_spin_orbit_eV": 2.28, "magnetic_order": "none"}, "notes_on_the_results": {"notes": ["Other k-points, in another valley or along a flat band, lie so near an edge in energy that whether the gap is direct is too close to tell.", "On 64 k-points, with the screening and the empty bands cut off at 100 eV, G₀W₀'s gap is an unconverged 3.48 eV between the final edge states. Extrapolating the mesh, from 27 and 64 points, changes that by −0.01 eV. The DFT code's own correction for the incomplete basis, taken from two further runs on that finer mesh, one without it and one with it and with the program's own choice of bands and screening cutoff, changes it by −0.16 eV. An edge lies between the mesh's points, where the correction is interpolated. The numerical error is about ±0.25 eV, mostly from the basis. The basis's share of that error isn't measured for this crystal, but is taken as 40% of the correction, and at least 0.25 eV.", "The compact d levels of V converge very slowly with the basis in GW, so where they form a band edge, the gap rests on the DFT code's correction for that basis, and may be off by a few tenths of an eV. Its accuracy isn't established for V, where the error may be larger.", "As is usual, this G₀W₀ takes only the self-energy's diagonal, and linearises the quasiparticle equation. The weights Z are from the runs without the basis correction.", "The DFT code gives the quasiparticle levels and their correction for the basis, and our own scripts extrapolate them in k-points and interpolate them onto a denser mesh of k-points.", "The remaining notes are on the crystal's structure and ground state.", "The crystal's relaxation began in space group C2/c with 12 atoms in the primitive cell, and ended within 0.03 Å of the higher symmetry of space group I4_1/a."]}, "run_times": {"this_property": ["G₀W₀@r²SCAN quasiparticle energies with their ground state (12 atoms, 3×3×3 k-mesh, 398 bands, 100 eV screening cutoff): 1.9 min on 4 vCPUs (AMD EPYC).", "G₀W₀@r²SCAN quasiparticle energies with their ground state (12 atoms, 4×4×4 k-mesh, 398 bands, 100 eV screening cutoff): 5.2 min on 16 vCPUs (AMD EPYC).", "r²SCAN single point with band energies, 2 runs (12 atoms, 75 k-points): 3 s (bands at 12 k-points) and 5 s (bands at 5 k-points) on 4 vCPUs (AMD EPYC).", "G₀W₀@r²SCAN quasiparticle energies without the basis correction, with their ground state (12 atoms, 4×4×4 k-mesh, 398 bands, 100 eV screening cutoff): 97 s on 4 vCPUs (Intel Xeon).", "G₀W₀@r²SCAN quasiparticle energies with the basis correction, with their ground state (12 atoms, 4×4×4 k-mesh, 283 bands, 100 eV screening cutoff): 1.7 min on 4 vCPUs (Intel Xeon).", "r²SCAN+SOC single point with band energies (12 atoms, 75 k-points, with a search for the band edges): 90 s on 16 vCPUs (AMD EPYC).", "Together these used 2.1 vCPU-hours."]}}